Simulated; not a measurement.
{"formula": "Hf2Ti2C3", "space_group": "C2/m", "property": "vacancy", "of": {"defect": "Hf vacancy", "ends_as": "Ti on Hf's site beside a vacancy of Ti", "charge": 0}, "method": {"name": "r²SCAN supercell, relaxed in a fixed cell", "program": "dft", "known_error": "In 25 pure metals the vacancy's energy was 0.3 eV from the measured one on average and up to 1.1 eV off; no alloy or metallic compound was checked, and of magnetic compounds only two oxides, whose O vacancies were 0.3 and 0.9 eV too high."}, "notes": ["It is in a supercell of 63 atoms that repeats every 9.7 Å.", "In the compound the chemical potential of Hf is at most its element's, and wherever it is lower, the vacancy costs less by as much.", "The values leave out spin–orbit coupling."], "structure": {"cell": {"a": 10.714, "b": 3.222, "c": 5.432, "beta": 103.6}, "sites": [["Hf", "4i", 0.3805, 0, 0.1331], ["Ti", "4i", 0.1422, 0, 0.3557], ["C", "2a", 0, 0, 0], ["C", "4i", 0.2496, 0, 0.7401]], "relaxed_in": "r²SCAN", "starting_structure": "a calculated one from the Alexandria database"}, "values": {"formation_energy_with_its_atom_put_in_its_element_eV": 6.02, "the_same_with_no_atom_moved_eV": 7.76, "element_as": "hcp Hf (space group P6_3/mmc)", "change_of_net_moment_muB": 0.0}, "ground_state": {"method": "r²SCAN", "program": "dft", "energy_above_hull_meV_per_atom": 13, "magnetic_order": "none"}, "notes_on_the_results": {"notes": ["Relaxing moves the nearest atoms: 5 C by 0.05 Å inwards on average. One Ti atom moves into the empty site and leaves its own, so the defect is an antisite beside a vacancy of Ti. The distances that shorten by 0.4 Å or more, to under 3.6 Å, are 1 C–Ti from 5.04 to 2.13 Å, 1 Ti–Ti from 6.32 to 2.98 Å, 1 Ti–Ti from 5.43 to 2.98 Å, 1 C–Ti from 4.13 to 2.20 Å, 1 Hf–Ti from 5.45 to 3.18 Å, 1 Hf–Ti from 4.39 to 3.18 Å and 6 more, which may include new bonds.", "A learned potential (PET-OMat) gave DFT its first guess, and found no other low minimum by pushing the atoms around this vacancy. The potential also relaxed nearby atoms of other elements into the empty site. Only its lowest result was a further starting structure for DFT, with one Ti moved in from 3.3 Å away. That led to the lowest form. No run began with a new bond between the anions around the site that the Ti left, which might lower the form with the moved Ti. A form with the site still empty could persist behind a barrier, which wasn't calculated. Such a search can miss a still lower form. Also relaxed: the same site from its first guess, 1.06 eV higher (its largest move is C's 0.13 Å)."]}, "run_times": {"this_property": ["The learned potential PET-OMat, relaxations of a supercell with a vacancy (62 atoms, 1 defect position): 28 s on 16 vCPUs (AMD EPYC).", "r²SCAN relaxation in a fixed cell (62 atoms, 3×3×3 k-mesh, 5 steps): 84 s on 16 vCPUs (Intel Xeon).", "r²SCAN single point, 5 runs: from 66 s (62 atoms, 3×3×3 k-mesh) to 4.7 min (62 atoms, 180 k-points) on 16 vCPUs, summing to 13 min.", "r²SCAN single point (7 atoms, 243 k-points): 14 s on 4 vCPUs (Intel Xeon).", "r²SCAN relaxation in a fixed cell, 2 runs (3×3×3 k-mesh, 5 steps): 7.1 min (63 atoms) and 7.8 min (62 atoms) on 16 vCPUs (Intel Xeon).", "r²SCAN single point, 3 runs (62 atoms): from 2.7 min (3×3×3 k-mesh, spin-polarised) to 7.5 min (180 k-points) on 16 vCPUs (Intel Xeon), summing to 16 min.", "Together these used 12 vCPU-hours.", "Its runs, timed or not, include those on the perfect crystal, but not any shared ones behind its element's energy.", "Besides those, the learned potential PET-OMat, relaxations with an atom of another element moved into the empty site: 10 min on 16 vCPUs (AMD EPYC), for 64 vacancies at once."]}}